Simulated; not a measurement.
{"formula": "AgPdF6", "space_group": "Cc", "property": "band gap", "method": {"name": "HSE06, without phonons or spin–orbit coupling", "program": "dft", "known_error": "We have no test on such magnets, and in our tests on 44 magnetic insulators of 3d metals HSE06 missed the measured gap by 0.7 eV on average."}, "notes": ["HSE06's band edges were sought on its k-mesh, at points where the ground state's bands lie at or near their edges, and where its own levels pointed to a narrower gap. So a place that symmetry doesn't fix is usually taken from those bands, and is only rough.", "Coordinates of k are in the reciprocal axes of the conventional cell.", "The remaining notes are on the crystal's structure and ground state.", "r²SCAN can choose the wrong magnetic order, or give one to a crystal that really has none."], "structure": {"cell": {"a": 4.99, "b": 8.648, "c": 9.748, "beta": 91.53}, "sites": [["Ag", "4a", 0, 0.1644, 0], ["Pd", "4a", 0.0135, 0.4749, 0.7493], ["F", "4a", 0.1587, 0.3635, 0.3655], ["F", "4a", 0.1859, 0.3195, 0.8665], ["F", "4a", 0.2114, 0.0308, 0.3622], ["F", "4a", 0.3293, 0.49, 0.6359], ["F", "4a", 0.3522, 0.1274, 0.6348], ["F", "4a", 0.362, 0.1817, 0.1306]], "relaxed_in": "r²SCAN", "starting_structure": "a calculated one from the Alexandria database"}, "values": {"band_gap_eV": 2.38, "gap_type": "direct", "valence_top_at": "near k = (0, 0.45, 0)", "conduction_bottom_at": "near k = (0, 0.45, 0)", "least_direct_gap_eV": 2.38, "sizes_of_the_largest_moments_within_atomic_spheres_μB": {"Ag": 0.64}}, "ground_state": {"method": "r²SCAN", "program": "dft", "energy_above_hull_meV_per_atom": 0, "band_gap_eV": 0.71, "magnetic_order": "ferromagnetic"}, "notes_on_the_results": {"notes": ["Both edges belong to the minority spin.", "The remaining notes are on the crystal's structure and ground state.", "The crystal's relaxation began in space group P-31c with 16 atoms in the primitive cell, and didn't keep that symmetry."]}, "run_times": {"this_property": ["HSE06 single point with band energies (16 atoms, 45 k-points, bands at 11 k-points, spin-polarised): 2.5 min on 16 vCPUs (Intel Xeon)."]}}